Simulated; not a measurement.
{"formula": "PtAg5", "space_group": "Cm", "property": "electric field gradients and quadrupole couplings", "method": {"name": "r²SCAN", "program": "dft", "known_error": "These runs use's own PAW data, which differ from the ground state's."}, "notes": ["The gradients are for atoms at rest. Vzz is the tensor's principal value of largest size. A site's number counts its element's sites in the structure's order.", "Spin–orbit coupling is left out, which can move the gradients at and beside Pt. In our tests it moved some heavy elements' by next to nothing, and Bi's in Bi₂Se₃ by over half.", "We haven't compared a gradient at Pt with measurement, so the known error doesn't cover it."], "caution": "Some of these results are doubtful; see the notes after them.", "structure": {"cell": {"a": 10.697, "b": 2.862, "c": 6.874, "beta": 105.98}, "sites": [["Pt", "2a", 0, 0, 0], ["Ag", "2a", 0.0564, 0, 0.6132], ["Ag", "2a", 0.3349, 0, 0.6696], ["Ag", "2a", 0.3918, 0, 0.2747], ["Ag", "2a", 0.6676, 0, 0.3321], ["Ag", "2a", 0.7206, 0, 0.9458]], "relaxed_in": "r²SCAN", "starting_structure": "a calculated one from the Alexandria database"}, "values": {"sites": {"Pt": {"Vzz_1e21_V_per_m2": -8.07, "asymmetry": 0.3, "Vzz_axis": "along b (towards a neighbouring Pt)"}, "Ag1": {"Vzz_1e21_V_per_m2": -2.41, "asymmetry": 0.06}, "Ag2": {"Vzz_1e21_V_per_m2": -3.45, "asymmetry": 0.75}, "Ag3": {"Vzz_1e21_V_per_m2": -3.49, "asymmetry": 0.77}, "Ag4": {"Vzz_1e21_V_per_m2": -3.23, "asymmetry": 0.81}, "Ag5": {"Vzz_1e21_V_per_m2": -5.19, "asymmetry": 0.37}}}, "ground_state": {"method": "r²SCAN", "program": "dft", "energy_above_hull_meV_per_atom": 18, "magnetic_order": "none"}, "notes_on_the_results": {"notes": ["By Löwdin's projections in the DFT code, Pt's d orbitals hold 9.30 electrons, and dxy + dx²−y² − (dxz + dyz)/2 − dz² is +0.08, with z along the axis of Vzz. These counts move charge from anions to cations, so they compare only between sites with like neighbours, and to about 0.03 electron. A positive imbalance makes Vzz more positive, but uneven p orbitals, which aren't counted, often outweigh it.", "The gradient at Pt is what is left of large parts that cancel.", "At Ag1, Ag2, Ag3, Ag4 and Ag5, a coarser mesh of k-points may change the gradient by up to a quarter, or by 0.04 × 10²¹ V/m² where it is small.", "Where the asymmetry is near 1, Vzz's sign and axis say little."]}, "run_times": {"this_property": ["r²SCAN single point with electric field gradients (6 atoms, 3,840 k-points): 58 s on 16 vCPUs (Intel Xeon).", "r²SCAN single point with electric field gradients on a coarser k-mesh as a check (6 atoms, 2,160 k-points): 3.7 min on 4 vCPUs (Intel Xeon).", "r²SCAN single point (6 atoms, 972 k-points): 2.6 min on 4 vCPUs (Intel Xeon).", "Together these used 41 vCPU-minutes."]}}